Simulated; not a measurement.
{"title": "A matched pair for the selective deposition of Mo: MoCl₅, with SiMe₃(NMe₂) as the inhibitor, on F-covered TiN and on SiO₂", "precursor": "MoCl₅ [molybdenum pentachloride]", "inhibitor": "SiMe₃(NMe₂) [(dimethylamino)trimethylsilane]", "co-reactant": "H₂ [hydrogen]", "series": ["Selective deposition: MoCl₅ [molybdenum pentachloride], after SiMe₃(NMe₂) [(dimethylamino)trimethylsilane], on two surfaces. The first is each member in turn, and the second is amorphous SiO₂ with 4.1 OH per nm²"], "method": "Plane-wave PAW DFT, on periodic slabs. Learned potentials quenched any glass and proposed the poses and paths, and r²SCAN+rVV10 refined the lowest, so it gives the structures, bond lengths and charges. The other functionals' energies are single points on those structures, with hybrids only where the slab has a gap. A lower pose or path may exist, and only a few sorts of first reaction were searched. On a layer those were up to three sorts at what is left of the surface, and one attack on the inhibitor.", "known_errors": "Such calculations failed our test of whether they predict a measured selectivity. A kinetic rule, which we fixed beforehand, turned their energies into a call of growth on one surface, on the other, or with no selectivity. It was right for 22 of 50 published cases (44%), where always saying “no selectivity” is right for 25. Of the 25 selective cases it got 6 and had 3 backwards, and it called 9 of the other 25 selective. Where all the functionals agreed it was right for 19 of 38. On 24 further cases it got 11, as does that same guess. This tests the slabs, the energies and that rule together, and says nothing of any one energy's accuracy. The simpler comparisons of rates that are given here weren't tested themselves, and neither they nor the methods' agreement should be read as a forecast of whether or where a film grows. Each surface is one small, ideal patch, which is taken to stay as it is. A rate is that of the most reactive site that was found, however scarce, so a face with few such sites can seem as reactive as one with many. Steps, grain boundaries, dirt, later reactions, the precursor's decomposition in the gas and the growth of nuclei are left out, so a ratio of first steps' rates isn't a film's selectivity. This method's transition states missed our check against measurements: r²SCAN+rVV10 put 18 of 19, mostly of small molecules on silicon and metals, lower against the gas than experiments do, and was off by 0.38 eV on average (76% of their mean size, or 3.7 decades in a rate at 250 °C), and rev-vdW-DF2 by 0.30 eV (59%). A second check judged r²SCAN+rVV10's mean errors by pass marks that we fixed beforehand. Its measurements are mostly of small molecules, and its desorptions mostly of weakly bound ones, near 200 K. The 55 free-energy barriers to desorption from metals were 22% off, mostly too high, which passes, but is no better than guessing one value for all (rev-vdW-DF2 was 30% off, mostly too low, and misses). Without Au and Ag r²SCAN+rVV10's error is 32%, which would miss. The 31 on bare oxides and graphite were 18% off, which passes (rev-vdW-DF2 was 29% off, and misses). The 20 prefactors of desorption were 1.5 decades off, mostly too high, which only just passes, but is no better than guessing one value for all. The 16 free-energy barriers to a first reaction on metals were 26% off, mostly too low, which misses (rev-vdW-DF2 was 26% off, mostly too low, and misses). The 14 free-energy barriers to a layer's decomposition on metals were 51% off, mostly too high, which misses, and is no better than guessing one value for all (rev-vdW-DF2 was 50% off, and misses). The worst was four times too high, in a perfect layer that left its fragments no free site, and 3 more layers gave no value. The 10 chances that a precursor reacts at a collision were 4.2 decades off, too high in 8, which misses, and is no better than guessing one value for all (rev-vdW-DF2 was 4.0 decades off, too high in 8, and misses). About half of those references are our estimates from the dose that saturates a face, whereas the calculation is for its best site. The 12 chances that H₂ or CH₄ reacts at a collision with a metal were 1.6 decades off, too high in 12, which passes (rev-vdW-DF2 was 1.0 decades off, too high in 10, and passes). The 43 full layers' densities were 27% off, which misses. On metals the outcome was right for 42 of 43 molecules that react on heating, and 18 of 27 that leave whole, which misses. Another 5 of its slowest cases hadn't ended. No rate was checked for a precursor of Mo, Ru or Hf, on a native oxide, or for any precursor on a layer. The SiO₂ slab isn't in its lowest form. The values here count from the slab as it was prepared, unless they say otherwise.", "definitions": "Energies are electronic ones, in eV, with no zero-point term. A binding energy, a top and a reaction energy count from the surface and the molecule apart, and are negative where they lie lower. A reaction's top is its highest saddle, or what stands in for one, and its products may lie higher still. Its barrier is that top above the whole molecule's bound state, as it's given. No barrier was searched between that state and the gas or a path's start, so the desorption barrier is taken as the binding's size. A reaction's values are those of the site where its path was followed, and its product may lie lower at another. A table of the fastest reaction's rates takes each method's own fastest at each temperature. But on a layer each reaction's way in from the gas was followed too, and gives the top where it's the harder step. A layer's loss counts from the intact layer, with any co-reactant apart. It's that of one of the better-held molecules, so a weaker one may go sooner, and the last ones later. A method that has no value for it is given r²SCAN+rVV10's in the fates. Those and the uptakes are a freshly dosed layer's, before any co-reactant. A star marks what is bound to the surface, and ·H a molecule or ligand that has taken up a hydrogen.", "rates": {"about": "Rates are by transition-state theory, from each named method's energies on r²SCAN+rVV10's structures, with a value for each temperature. The spread is the range of the methods' logarithms. rev-vdW-DF2 and optB88-vdW are close kin, so their agreement shows little. Gases are ideal, with their translation, rigid rotation, symmetry number and spin. Calculated vibrations are r²SCAN+rVV10's harmonic ones, of the whole molecule and of the surface's light atoms that it engages. A small imaginary one counts as real, and any under 50 cm⁻¹ is raised to that. Vibrations from the clean face are r²SCAN+rVV10's harmonic ones for the same sort of state without the inhibitor, so they leave out any entropy that crowding takes. Estimated vibrations come from a rule of ours, which turns a gas's rigid motions into soft vibrations and is fitted to calculated ones, so their prefactors are only typical ones. On 919 calculated states, most of them outside that fit, it misses the free energy's thermal part by 12% on average (about 13-fold in a rate at 280 °C), and by far more with bulky ligands, so it's shifted to match a like calculated state where there is one. Every site is taken to cover 0.2 nm², to match the calculated one, to ignore its neighbours and to trap each molecule that strikes it while it's empty. Desorption follows from that by detailed balance. “At once” marks a constant over kT/h, about 10¹³ s⁻¹, where this theory fails and no spread is given. A reaction's rate is how fast an unreacted site is converted for good, if that were its only reaction. A product can fall back until its by-product leaves, or until a further step uses it up, which is assumed to take a second. Only the time that a site spends unreacted is counted, so a rate can exceed that step's. A layer's group that leaves as a molecule counts as lost only once it's in the gas. The rate includes the wait for a molecule, so it can't exceed the collisions, and methods that all reach that limit may still differ on the barrier. Tunnelling, other conformers and a weakly bound molecule's free gliding are left out, so the spread isn't the whole error. These are single steps on an ideal face, and not rates of growth.", "celsius": [250, 400, 550], "pressures_Pa": {"precursor": 10, "inhibitor": 100, "co-reactant": 100}}, "surfaces": {"F-covered TiN": {"is": "TiN(111), with a full layer of F in the places of the next N", "note": "The full, ordered layer is an idealised ending.", "work_function_eV": {"r²SCAN+rVV10": 4.31}}, "SiO₂": {"is": "amorphous SiO₂ with 4.1 OH per nm²", "note": "This is one patch of 1.5 nm² of one glass, whose sites differ from each other and from other patches'. It has strained small rings, and hollows about 5 Å deep.", "slab's_band_edges_from_the_vacuum_eV": {"r²SCAN+rVV10": {"highest_filled": -8.15, "lowest_empty": -1.93}, "HSE06-D3(BJ)": {"highest_filled": -9.09, "lowest_empty": -1.75}}}}, "precursor_on_the_clean_surfaces": {"F-covered TiN": {"cell": "0.93 nm², 108 atoms before the gas, 3×3 k-points and 570 eV", "whole_molecule": {"held_by": "no bond or hydrogen bond, going by distances", "shortest_distances_Å": {"its Cl to the face's F": 3.06}, "bader_charge_of_the_bound_molecule_e": -0.39, "binding_energy_eV": {"r²SCAN+rVV10": -0.86, "rev-vdW-DF2": -0.56, "optB88-vdW": -0.76, "spread": "0.30 eV (35%)"}, "vibrations": "calculated", "desorption": {"log10_prefactor_per_second_at_400_C": 16.7, "log10_rate_constant_per_second": {"r²SCAN+rVV10": [9.8, 11.4, 12.3], "rev-vdW-DF2": [12.6, "at once", "at once"], "optB88-vdW": [10.7, 12.1, 12.9], "spread": [2.8, null, null]}}}, "fastest_reaction_by_r²SCAN+rVV10_at_400_C": {"equation": "F* + MoCl₅ → Cl* + MoFCl₄", "doubts": ["Its top is the highest structure on the lowest way through all that DFT's search calculated, and may be no true saddle.", "Some of these results are doubtful; see the notes after them."], "sort": "a swap of its Cl for the face's F", "lengths_at_its_top_Å": {"Mo–Cl, parting": 2.69, "Mo–F, forming": 2.52, "Cl–Ti, forming": 2.62}, "barrier_eV": {"r²SCAN+rVV10": 0.92, "rev-vdW-DF2": 1.21, "optB88-vdW": 1.13, "spread": "0.29 eV (32%)"}, "top_eV": {"r²SCAN+rVV10": 0.06, "rev-vdW-DF2": 0.65, "optB88-vdW": 0.37, "spread": "0.59 eV"}, "reaction_energy_with_the_by_product_in_the_gas_eV": {"r²SCAN+rVV10": -0.28, "rev-vdW-DF2": -0.18, "optB88-vdW": -0.17, "spread": "0.11 eV (39%)"}, "desorption_barrier_of_the_by_product_eV": {"r²SCAN+rVV10": 1.01, "rev-vdW-DF2": 0.37, "optB88-vdW": 0.61, "spread": "0.64 eV (63%)"}, "vibrations": "calculated and estimated", "log10_prefactor_per_second_at_400_C": 11.8, "notes_on_the_results": {"doubts": ["An approximate top stands in for its transition state, so its rate is rough."]}}, "log10_rate_of_the_fastest_reaction_per_site_per_second": {"r²SCAN+rVV10": [-2.7, -2.4, -2.1], "rev-vdW-DF2": [-8.4, -6.7, -5.7], "optB88-vdW": [-5.7, -4.7, -4.0], "spread": [5.7, 4.3, 3.6]}}, "SiO₂": {"cell": "1.45 nm², 101 atoms before the gas, 1×1 k-points and 540 eV", "whole_molecule": {"held_by": "1 bond between its Mo and the face's O and 1 hydrogen bond between its Cl and the face's H", "shortest_distances_Å": {"its Mo to the face's O": 2.28, "its Cl to the face's H": 2.11}, "bader_charge_of_the_bound_molecule_e": -0.04, "binding_energy_eV": {"r²SCAN+rVV10": -1.08, "rev-vdW-DF2": -0.9, "optB88-vdW": -1.18, "HSE06-D3(BJ)": -1.15, "spread": "0.28 eV (26%)"}, "vibrations": "calculated", "desorption": {"log10_prefactor_per_second_at_400_C": 17.6, "log10_rate_constant_per_second": {"r²SCAN+rVV10": [8.3, 10.4, 11.7], "rev-vdW-DF2": [10.0, 11.7, 12.8], "optB88-vdW": [7.4, 9.7, 11.1], "HSE06-D3(BJ)": [7.6, 9.9, 11.3], "spread": [2.6, 2.0, 1.7]}}}, "fastest_reaction_by_r²SCAN+rVV10_at_400_C": {"equation": "O–H* + MoCl₅ → O–MoCl₄* + HCl", "doubts": ["Some of these results are doubtful; see the notes after them."], "sort": "exchange of its Cl with the face's O–H", "lengths_at_its_top_Å": {"O–H, parting": 1.83, "H–Cl, forming": 1.31, "Mo–O, forming": 1.96}, "barrier_eV": {"r²SCAN+rVV10": 0.66, "rev-vdW-DF2": 0.6, "optB88-vdW": 0.56, "HSE06-D3(BJ)": 0.64, "spread": "0.10 eV (15%)"}, "top_eV": {"r²SCAN+rVV10": -0.41, "rev-vdW-DF2": -0.31, "optB88-vdW": -0.62, "HSE06-D3(BJ)": -0.51, "spread": "0.31 eV (76%)"}, "reaction_energy_with_the_by_product_in_the_gas_eV": {"r²SCAN+rVV10": -0.2, "rev-vdW-DF2": -0.15, "optB88-vdW": -0.4, "HSE06-D3(BJ)": -0.35, "spread": "0.25 eV (125%)"}, "the_same_with_the_product_settled_to_a_lower_form_which_the_rates_do_not_use_eV": {"r²SCAN+rVV10": -0.67, "rev-vdW-DF2": -0.5, "optB88-vdW": -0.65, "HSE06-D3(BJ)": -0.72, "spread": "0.22 eV (33%)"}, "desorption_barrier_of_the_by_product_eV": {"r²SCAN+rVV10": 0.34, "rev-vdW-DF2": 0.31, "optB88-vdW": 0.4, "HSE06-D3(BJ)": 0.37, "spread": "0.09 eV (26%)"}, "vibrations": "calculated", "log10_prefactor_per_second_at_400_C": 13.3, "notes_on_the_results": {"doubts": ["Another proposed path, which might be lower, came to nothing in DFT."]}}, "log10_rate_of_the_fastest_reaction_per_site_per_second": {"r²SCAN+rVV10": [3.1, 2.3, 1.8], "rev-vdW-DF2": [2.2, 1.6, 1.2], "optB88-vdW": [4.1, 3.7, 3.1], "HSE06-D3(BJ)": [3.8, 3.0, 2.4], "spread": [1.9, 2.1, 1.9]}, "other_reactions": [{"equation": "MoCl₅ → MoCl₄* + Cl*", "no_result": "DFT followed it, but its top, its product or its rate was unsound, so its values are left out. As calculated it wasn't clearly faster than those that are given, though it might be."}]}}, "inhibitor_on_the_clean_surfaces": {"F-covered TiN": {"cell": "0.93 nm², 108 atoms before the gas, 3×3 k-points and 570 eV", "whole_molecule": {"held_by": "no bond or hydrogen bond, going by distances", "shortest_distances_Å": {"its H to the face's F": 2.5}, "bader_charge_of_the_bound_molecule_e": 0.04, "binding_energy_eV": {"r²SCAN+rVV10": -0.51, "rev-vdW-DF2": -0.42, "optB88-vdW": -0.65, "spread": "0.23 eV (45%)"}, "vibrations": "calculated", "desorption": {"log10_rate_constant_per_second": {"r²SCAN+rVV10": [12.9, "at once", "at once"], "rev-vdW-DF2": ["at once", "at once", "at once"], "optB88-vdW": [11.6, 12.7, "at once"]}}}, "fastest_reaction_by_r²SCAN+rVV10_at_400_C": {"equation": "F* + SiMe₃(NMe₂) → NMe₂* + SiMe₃F", "doubts": ["Some of these results are doubtful; see the notes after them."], "sort": "a swap of its NMe₂ for the face's F", "lengths_at_its_top_Å": {"Si–N, parting": 2.4, "Si–F, forming": 1.73, "N–Ti, forming": 2.29}, "barrier_eV": {"r²SCAN+rVV10": 2.8, "rev-vdW-DF2": 3.07, "optB88-vdW": 3.03, "spread": "0.27 eV (10%)"}, "top_eV": {"r²SCAN+rVV10": 2.29, "rev-vdW-DF2": 2.65, "optB88-vdW": 2.38, "spread": "0.36 eV (16%)"}, "reaction_energy_with_the_by_product_in_the_gas_eV": {"r²SCAN+rVV10": 0.67, "rev-vdW-DF2": 0.79, "optB88-vdW": 0.72, "spread": "0.12 eV (18%)"}, "vibrations": "calculated", "log10_prefactor_per_second_at_400_C": 8.8, "notes_on_the_results": {"doubts": ["Its saddle is that of one stage of the reaction, and wasn't joined to the reactants and the product, so a higher one may lie on the way."]}}, "log10_rate_of_the_fastest_reaction_per_site_per_second": {"r²SCAN+rVV10": [-26.0, -20.8, -17.4], "rev-vdW-DF2": [-29.5, -23.5, -19.7], "optB88-vdW": [-26.9, -21.5, -18.0], "spread": [3.5, 2.7, 2.3]}}, "SiO₂": {"cell": "1.45 nm², 101 atoms before the gas, 1×1 k-points and 540 eV", "whole_molecule": {"held_by": "1 hydrogen bond between its N and the face's H", "shortest_distances_Å": {"its N to the face's H": 1.61}, "its_most_stretched_bond": "Si–N, by 3%", "bader_charge_of_the_bound_molecule_e": 0.12, "binding_energy_eV": {"r²SCAN+rVV10": -1.08, "rev-vdW-DF2": -1.06, "optB88-vdW": -1.3, "HSE06-D3(BJ)": -1.18, "ωB97M-V": -1.06, "spread": "0.24 eV (22%)"}, "vibrations": "calculated", "desorption": {"log10_prefactor_per_second_at_400_C": 18.2, "log10_rate_constant_per_second": {"r²SCAN+rVV10": [8.8, 10.9, 12.2], "rev-vdW-DF2": [9.0, 11.1, 12.4], "optB88-vdW": [6.7, 9.3, 10.9], "HSE06-D3(BJ)": [7.9, 10.2, 11.7], "ωB97M-V": [9.1, 11.1, 12.4], "spread": [2.4, 1.8, 1.5]}}}, "fastest_reaction_by_r²SCAN+rVV10_at_400_C": {"equation": "O–H* + SiMe₃(NMe₂) → O–SiMe₃* + HNMe₂", "doubts": ["Some of these results are doubtful; see the notes after them."], "sort": "exchange of its NMe₂ with the face's O–H", "lengths_at_its_top_Å": {"O–H, parting": 2.16, "H–N, forming": 1.02, "Si–O, forming": 1.93}, "barrier_eV": {"r²SCAN+rVV10": 0.45, "rev-vdW-DF2": 0.48, "optB88-vdW": 0.43, "HSE06-D3(BJ)": 0.54, "ωB97M-V": 0.38, "spread": "0.16 eV (36%)"}, "top_eV": {"r²SCAN+rVV10": -0.64, "rev-vdW-DF2": -0.59, "optB88-vdW": -0.87, "HSE06-D3(BJ)": -0.64, "ωB97M-V": -0.68, "spread": "0.28 eV (44%)"}, "reaction_energy_with_the_by_product_in_the_gas_eV": {"r²SCAN+rVV10": -0.99, "rev-vdW-DF2": -0.92, "optB88-vdW": -1.02, "HSE06-D3(BJ)": -1.01, "ωB97M-V": -1.0, "spread": "0.10 eV (10%)"}, "desorption_barrier_of_the_by_product_eV": {"r²SCAN+rVV10": 0.51, "rev-vdW-DF2": 0.47, "optB88-vdW": 0.66, "HSE06-D3(BJ)": 0.54, "ωB97M-V": 0.54, "spread": "0.19 eV (37%)"}, "vibrations": "calculated", "log10_prefactor_per_second_at_400_C": 12.1, "notes_on_the_results": {"doubts": ["An approximate top stands in for its transition state, so its rate is rough.", "Its top is a saddle that a separate search of ours found, and wasn't converged again here."]}}, "log10_rate_of_the_fastest_reaction_per_site_per_second": {"r²SCAN+rVV10": [3.3, 2.4, 1.7], "rev-vdW-DF2": [2.8, 2.0, 1.4], "optB88-vdW": [5.1, 4.1, 3.2], "HSE06-D3(BJ)": [3.3, 2.3, 1.7], "ωB97M-V": [3.7, 2.6, 2.0], "spread": [2.3, 2.1, 1.8]}}}, "inhibitor_layers": {"F-covered TiN": {"no_layer": "No layer was built, since by r²SCAN+rVV10 the whole molecule leaves within a second even at 100 °C, and no reaction that was found would leave a lasting product within an hour at 1 kPa and up to 400 °C."}, "SiO₂": {"form": "a layer of SiC₃H₉ from SiMe₃(NMe₂), held by Si–O bonds, in place of some of the face's H (SiMe₃(NMe₂) + H* → SiC₃H₉* + C₂H₇N)", "molecules_in_the_cell": 4, "molecules_per_nm2": 2.8, "height_Å": 3.1, "bonds_to_the_face": {"Si–O": {"for_each_molecule": 1.0, "mean_Å": 1.67}}, "share_of_the_face_hidden_from_above": 0.79, "widest_opening_from_above_Å": 3.2, "widest_opening_with_one_missing_Å": 5.1, "face's_protons_left_in_the_cell": {"O–H": 2}, "energy_of_adding_the_first_eV": {"r²SCAN+rVV10": -1.06, "rev-vdW-DF2": -0.97, "optB88-vdW": -1.11, "HSE06-D3(BJ)": -1.12, "ωB97M-V": -1.06, "spread": "0.15 eV (14%)"}, "loss_by_heat": {"equation": "C₃H₉OSi* + H* → C₃H₁₀OSi", "doubts": ["Some of these results are doubtful; see the notes after them."], "top_eV": {"r²SCAN+rVV10": 1.49, "rev-vdW-DF2": 1.39, "optB88-vdW": 1.46, "HSE06-D3(BJ)": 1.59, "ωB97M-V": 1.52, "spread": "0.20 eV (13%)"}, "reaction_energy_with_the_by_product_in_the_gas_eV": {"r²SCAN+rVV10": 2.16, "rev-vdW-DF2": 1.95, "optB88-vdW": 2.21, "HSE06-D3(BJ)": 2.31, "ωB97M-V": 2.17, "spread": "0.36 eV (17%)"}, "vibrations": "calculated and estimated", "log10_rate_per_molecule_per_second": {"r²SCAN+rVV10": [-1.4, 2.0, 4.1], "rev-vdW-DF2": [-0.4, 2.7, 4.7], "optB88-vdW": [-1.5, 2.2, 4.3], "HSE06-D3(BJ)": [-2.5, 1.3, 3.5], "ωB97M-V": [-1.7, 1.8, 3.9], "spread": [2.1, 1.4, 1.2]}, "notes_on_the_results": {"doubts": ["Its top has no imaginary vibration among the atoms that were moved, so it's very flat, or needs more of the face to move.", "A path with a saddle 0.28 eV lower was passed over, for its poorer product or its other stages.", "The step C₃H₉OSi* + H* → C₃H₁₀OSi uses up a cell's 2 remaining acidic H, so by itself it can take at most 2 of its 4 molecules, and only thins the layer.", "The layer is crowded, in that its weakest molecule gains 0.4 eV less than a lone one in r²SCAN+rVV10. Any one molecule's loss can relieve that, so a fast loss may only thin the layer."]}}, "loss_by_H₂": {"equation": "C₃H₉Si* + H₂ → C₃H₁₀Si + H*", "doubts": ["Some of these results are doubtful; see the notes after them."], "top_eV": {"r²SCAN+rVV10": 2.46, "rev-vdW-DF2": 2.38, "optB88-vdW": 2.44, "HSE06-D3(BJ)": 2.45, "ωB97M-V": 2.59, "spread": "0.21 eV (9%)"}, "reaction_energy_with_the_by_product_in_the_gas_eV": {"rev-vdW-DF2": 1.13, "optB88-vdW": 1.4, "HSE06-D3(BJ)": 1.21, "ωB97M-V": 1.29}, "vibrations": "calculated", "log10_rate_per_molecule_per_second": {"rev-vdW-DF2": [-19.4, -14.2, -10.9], "optB88-vdW": [-20.0, -14.7, -11.3], "HSE06-D3(BJ)": [-14.7, -11.3], "ωB97M-V": [-21.4, -15.8, -12.2]}, "notes_on_the_results": {"doubts": ["The layer is crowded, in that its weakest molecule gains 0.4 eV less than a lone one in r²SCAN+rVV10. Any one molecule's loss can relieve that, so a fast loss may only thin the layer."]}}}}, "precursor_on_a_full_layer": {"SiO₂": {"note": "These take the layer as given, though r²SCAN+rVV10 doesn't show it to stay at 400 or 550 °C.", "cell": "1.45 nm², with 149 atoms in the slab and its layer, 1×1 k-points and a cutoff of 540 eV", "not_searched": ["The clean face's reaction MoCl₅ → MoCl₄* + Cl* wasn't searched here."], "whole_molecule": {"held_by": "no bond or hydrogen bond, going by distances", "shortest_distances_Å": {"its Cl to an inhibitor's H": 2.87}, "height_of_its_Mo_above_the_undisturbed_layer's_highest_heavy_atom_Å": 1.3, "bader_charge_of_the_bound_molecule_e": -0.01, "binding_energy_eV": {"r²SCAN+rVV10": -0.56, "rev-vdW-DF2": -0.51, "optB88-vdW": -0.76, "HSE06-D3(BJ)": -0.73, "spread": "0.25 eV (45%)"}, "vibrations": "estimated", "desorption": {"log10_rate_constant_per_second": {"r²SCAN+rVV10": [12.5, "at once", "at once"], "rev-vdW-DF2": [13.0, "at once", "at once"], "optB88-vdW": [10.6, 12.0, 12.8], "HSE06-D3(BJ)": [10.9, 12.2, 12.9], "spread": [2.4, null, null]}}}, "fastest_reaction_by_r²SCAN+rVV10_at_400_C": {"equation": "O–[C₃H₉Si]* + MoCl₅ → O–MoCl₄* + [C₃H₉Si]Cl, where the inhibitor's group is in square brackets", "sort": "an attack across the Si–O bond that anchors the inhibitor", "lengths_at_its_top_Å": {"Si–O, parting": 2.84, "Si–Cl, forming": 3.61, "Mo–O, forming": 1.97}, "barrier_eV": {"r²SCAN+rVV10": 1.67, "rev-vdW-DF2": 1.73, "optB88-vdW": 1.61, "HSE06-D3(BJ)": 1.74, "spread": "0.13 eV (8%)"}, "top_eV": {"r²SCAN+rVV10": 1.11, "rev-vdW-DF2": 1.22, "optB88-vdW": 0.86, "HSE06-D3(BJ)": 1.01, "spread": "0.36 eV (32%)"}, "reaction_energy_with_the_by_product_in_the_gas_eV": {"r²SCAN+rVV10": 0.11, "rev-vdW-DF2": 0.23, "optB88-vdW": 0.24, "HSE06-D3(BJ)": 0.0, "spread": "0.24 eV (218%)"}, "desorption_barrier_of_the_by_product_eV": {"r²SCAN+rVV10": 0.28, "rev-vdW-DF2": 0.19, "optB88-vdW": 0.57, "HSE06-D3(BJ)": 0.31, "spread": "0.38 eV (136%)"}, "vibrations": "estimated", "log10_prefactor_per_second_at_400_C": 12.2}, "log10_rate_of_the_fastest_reaction_per_site_per_second": {"r²SCAN+rVV10": [-12.0, -9.5, -7.8], "rev-vdW-DF2": [-13.1, -10.3, -8.5], "optB88-vdW": [-9.6, -7.6, -6.3], "HSE06-D3(BJ)": [-11.1, -8.7, -7.2], "spread": [3.5, 2.7, 2.2]}, "other_reactions": [{"equation": "O–H* + MoCl₅ → O–MoCl₄* + HCl", "doubts": ["Some of these results are doubtful; see the notes after them."], "r²SCAN+rVV10": {"top_eV": 1.68, "reaction_energy_with_the_by_product_in_the_gas_eV": 0.57}, "notes_on_the_results": {"doubts": ["Its saddle wasn't followed down to the reactants and the products."]}}]}}, "precursor_on_a_layer_with_one_molecule_missing": {"SiO₂": {"note": "These take the layer as given, though r²SCAN+rVV10 doesn't show it to stay at 400 or 550 °C.", "cell": "1.45 nm², with 137 atoms in the slab and its layer, 1×1 k-points and a cutoff of 540 eV", "not_searched": ["The clean face's reaction MoCl₅ → MoCl₄* + Cl* wasn't searched here."], "whole_molecule": {"held_by": "no bond or hydrogen bond, going by distances", "shortest_distances_Å": {"its Cl to the face's Si": 3.53}, "height_of_its_Mo_above_the_undisturbed_layer's_highest_heavy_atom_Å": 0.4, "bader_charge_of_the_bound_molecule_e": 0.0, "binding_energy_eV": {"r²SCAN+rVV10": -0.66, "rev-vdW-DF2": -0.58, "optB88-vdW": -0.86, "HSE06-D3(BJ)": -0.81, "spread": "0.28 eV (42%)"}, "vibrations": "estimated", "desorption": {"log10_prefactor_per_second_at_400_C": 16.5, "log10_rate_constant_per_second": {"r²SCAN+rVV10": [11.6, 12.7, "at once"], "rev-vdW-DF2": [12.4, "at once", "at once"], "optB88-vdW": [9.6, 11.2, 12.2], "HSE06-D3(BJ)": [10.1, 11.6, 12.5], "spread": [2.8, null, null]}}}, "fastest_reaction_by_r²SCAN+rVV10_at_400_C": {"equation": "O–H* + MoCl₅ → O–MoCl₄* + HCl", "sort": "exchange of its Cl with the face's O–H", "lengths_at_its_top_Å": {"O–H, parting": 1.31, "H–Cl, forming": 1.47, "Mo–O, forming": 1.99}, "barrier_eV": {"r²SCAN+rVV10": 0.84, "rev-vdW-DF2": 0.98, "optB88-vdW": 0.98, "HSE06-D3(BJ)": 1.0, "spread": "0.16 eV (19%)"}, "top_eV": {"r²SCAN+rVV10": 0.18, "rev-vdW-DF2": 0.41, "optB88-vdW": 0.12, "HSE06-D3(BJ)": 0.19, "spread": "0.29 eV (161%)"}, "reaction_energy_with_the_by_product_in_the_gas_eV": {"r²SCAN+rVV10": 0.12, "rev-vdW-DF2": 0.32, "optB88-vdW": 0.11, "HSE06-D3(BJ)": 0.03, "spread": "0.29 eV (242%)"}, "vibrations": "calculated and from the clean face and estimated", "log10_prefactor_per_second_at_400_C": 12.1, "notes_on_the_results": {"doubts": ["In DFT its products didn't keep the equation's bonds while they lay together on the surface, so only their energy apart is given."]}}, "log10_rate_of_the_fastest_reaction_per_site_per_second": {"r²SCAN+rVV10": [-2.1, -1.8, -1.5], "rev-vdW-DF2": [-4.3, -3.5, -3.0], "optB88-vdW": [-1.5, -1.3, -1.2], "HSE06-D3(BJ)": [-2.2, -1.9, -1.6], "spread": [2.8, 2.2, 1.8]}, "other_reactions": [{"equation": "O–[C₃H₉Si]* + MoCl₅ → O–MoCl₄* + [C₃H₉Si]Cl, where the inhibitor's group is in square brackets", "doubts": ["Some of these results are doubtful; see the notes after them."], "r²SCAN+rVV10": {"top_eV": 1.19, "reaction_energy_with_the_by_product_in_the_gas_eV": -0.05}, "notes_on_the_results": {"doubts": ["Its saddle wasn't followed down to the reactants and the products."]}}]}}, "comparison": {"about": "These are calculated steps on ideal slabs, and no forecast of whether or where a film grows, even where the methods agree. A rule that we built on such steps called 22 of 50 published cases of selective deposition rightly (44%), where always saying “no selectivity” gets 25. What follows comes from the same states as the rates above. The precursor's uptake is how often an empty site gains it for at least a second. Where the bound molecule stays that long, every collision is assumed to count, less any that a calculated saddle before that state turns back. Otherwise it's the collisions times the chance of its likeliest reaction that leaves its central atom there. It has a range where a product can fall back or carry that atom off, or where the whole molecule, if it ignored its neighbours, would fill most sites but leaves within a second, as the further step that uses that state up takes a second or no time. Where r²SCAN+rVV10 has a by-product leave within that second, its calculated exit is the further step, and gives no range. By our own criterion the inhibitor stays where a lone molecule takes the layer's form within 100 s at 100 Pa, and then can't return to the gas within a second. A form that loses an H to a metal, or an acidic one to a bare metallic nitride's N or a metal's adsorbed O (whose hop to the metal is assumed), stays instead unless it's over 0.2 eV uphill in free energy, with that H adsorbed or gone as H₂ at 0.1 Pa, and always where we lack the H's energy. The layer is then taken to be complete, unless heat removes one of its molecules, or takes one over the top of a scission on a metal (other than a β hydrogen's), within a second, which may only thin it, and the precursor then has no rate. Nor has it where a form that wouldn't last crosses such a top, or loses one of two fragments other than H, sooner than it returns to the gas. Otherwise, where no form stays the surface is taken to be clean, though a few molecules may still break there, and where only another form does, whose layer wasn't calculated, the precursor has no rate. A layer is full by our own cut-off on what a further molecule gains, and a missing molecule's site is as it was before the inhibitor came. Further bonds, cross-links and reactions of a molecule's leftover ligands are left out, and only a few sorts of loss were searched. A form that has given off a by-product is assumed not to return, though on a hydroxylated oxide it might, by taking a neighbouring OH's proton.", "the_inhibitor's_fate": {"F-covered TiN": {"r²SCAN+rVV10": ["reacts too slowly to stay", "reacts too slowly to stay", "reacts too slowly to stay"], "rev-vdW-DF2": ["reacts too slowly to stay", "reacts too slowly to stay", "reacts too slowly to stay"], "optB88-vdW": ["reacts too slowly to stay", "reacts too slowly to stay", "reacts too slowly to stay"]}, "SiO₂": {"r²SCAN+rVV10": ["stays", "is thinned by heat", "is thinned by heat"], "rev-vdW-DF2": ["stays", "is thinned by heat", "is thinned by heat"], "optB88-vdW": ["stays", "is thinned by heat", "is thinned by heat"], "HSE06-D3(BJ)": ["stays", "is thinned by heat", "is thinned by heat"], "ωB97M-V": ["stays", "is thinned by heat", "is thinned by heat"]}}, "at_400_C": {"the inhibitor": "By r²SCAN+rVV10, on F-covered TiN the inhibitor reacts too slowly to stay, and on SiO₂ it is thinned by heat. On SiO₂ the inhibitor's own barrier is rough, as its top is no saddle. On SiO₂ heat removes a better-held molecule of the layer in very roughly 10^-2 s (C₃H₉OSi* + H* → C₃H₁₀OSi, +2.2 eV), but that uses up the acidic H, and so only thins it. What that leaves can differ from the calculated gap.", "without the inhibitor": "By r²SCAN+rVV10, on F-covered TiN the precursor soon desorbs, and has no reaction, as far as our few DFT runs show, that leaves its central atom there. On F-covered TiN the precursor also reacts and leaves again (F* + MoCl₅ → Cl* + MoFCl₄), at very roughly 10^-2 s⁻¹, which doesn't deposit its central atom but changes the face. On SiO₂ the precursor is taken up by reacting (O–H* + MoCl₅ → O–MoCl₄* + HCl), at about 10^2 s⁻¹. On SiO₂ that reaction may have an easier way than the one that is given, so the rate may be too low."}}}